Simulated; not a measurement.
{"formula": "CuCo4S8", "space_group": "F-43m", "property": "optical response and colour of a metal", "method": {"name": "r²SCAN", "program": "dft", "known_error": "In our tests on 21 metals, its reflectance near 633 nm missed the measured one by 4 percentage points in the median, but by 19 to 28 in copper, TiN and AuAl₂, and in an earlier test by 38 in VN."}, "notes": ["The spectrum is that of independent particles, without local fields or spin–orbit coupling. The free electrons' damping isn't calculated, but taken as 0.1 eV. The transitions between bands are smeared by 0.1 eV, and their lifetimes, which would smooth peaks and dips, are left out.", "A reflectance is a flat surface's at normal incidence, and the colour is that of its mirror reflection in daylight. They and ε are means over polarisations. The film is free-standing and has that mean ε, and the sunlight is AM1.5G. The sphere is far smaller than the wavelength, and a value for a range is a mean over photon energy.", "The lowest plasmon is taken as the first energy at which ε₁ rises through zero with an ε₂ under 2, or under 5 if that zero is sharp. The strongest peak of energy loss can lie far higher. Over 8 eV ε₁ often grazes zero, so the plasmon can be many eV wide, and another zero could have counted. Its energy hasn't been tested against measurement."], "structure": {"cell": {"a": 9.368}, "sites": [["Cu", "4a", 0, 0, 0], ["Co", "16e", 0.3777, 0.3777, 0.3777], ["S", "16e", 0.1366, 0.1366, 0.1366], ["S", "16e", 0.6143, 0.6143, 0.6143]], "relaxed_in": "r²SCAN", "starting_structure": "a calculated one from the Alexandria database"}, "values": {"unscreened_plasma_energy_of_free_electrons_eV": 2.3, "lowest_plasmon_eV": 21.83, "interband_onset_eV": null, "reflectance_percent": {"450 nm": 47, "550 nm": 43, "633 nm": 37, "650 nm": 37}, "permittivity_at_633_nm": {"ε1": 7.3, "ε2": 10}, "interband_ε2": {"0.5 eV": 65, "0.75 eV": 23, "1 eV": 7.8, "1.25 eV": 9.5, "1.5 eV": 9.3, "2 eV": 10, "3 eV": 8.8, "5 eV": 4.7}, "colour_CIELAB": {"L*": 70, "a*": -4, "b*": -5, "C*": 6}, "sunlight_absorbed_by_an_opaque_piece_percent": 56, "daylight_through_a_10_nm_film_percent": 33, "absorption_of_a_small_sphere_in_water_um2_per_um3": {"400 to 700 nm": 16, "700 to 1350 nm": 9.4}, "mean_interband_ε2_from_800_to_2500_nm": 18}, "ground_state": {"method": "r²SCAN", "program": "dft", "energy_above_hull_meV_per_atom": 64, "magnetic_order": "none"}, "notes_on_the_results": {"notes": ["The mean ε₁ first rises through zero at 1.09 eV, but with an ε₂ of 8.2 that is too damped to count as a plasmon. The lowest zero that is sharp, or has little loss, is the plasmon at 21.83 eV.", "Up to 8 eV, the mean ε₂ of the transitions between bands has local peaks of 15 at 2.5 eV, 10 at 4.0 eV and 4.9 at 6.4 eV. It is already over 1 at 0.3 eV, the lowest energy that is looked at, so no onset is given. A clear window, in which it stays under 1 just above the plasmon, is looked for only where the plasmon lies under 5 eV.", "Between 0.5 and 5 eV, a small sphere of it in water absorbs with its most prominent peak at 4.80 eV, where its cross-section for each volume is 88 μm² per μm³ and ε is −1.3 + 4.8i. The sphere's plasmon needs ε₁ near −3.5 and a small ε₂."]}, "run_times": {"this_property": ["r²SCAN single point with independent-particle optics (13 atoms, 7×7×7 k-mesh, 151 bands, k·p interpolation between the k-points): 58 s on 4 vCPUs (AMD EPYC)."]}}